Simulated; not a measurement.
{"formula": "GeTe", "space_group": "R3m", "property": "relaxed structure and ground state", "method": {"name": "vdW-DF3-opt2", "program": "VASP 6.6.1", "in_general": "The crystal is relaxed with density functional theory in VASP, a plane-wave PAW code, using vdW-DF3-opt2, a nonlocal van der Waals functional, with spin. DFT starts from a learned potential's guess (PET-MAD or PET-OMat) where that lies near the starting structure, and from the starting structure too where the guess goes far. A few collinear magnetic orders are tried wherever a moment survives, and the relaxation keeps the starting symmetry unless such an order lowers it. All this is at 0 K, for perfectly ordered crystals, without zero-point energy, spin–orbit coupling or a Hubbard U. VASP gives the energies, forces and stresses, and our own optimiser moves the atoms and the cell, with the stress corrected for the finite cutoff.", "caveats": ["Spin–orbit coupling, which is left out, may narrow or close this gap. In our tests on 257 tellurides, pooled over methods from PBE and r²SCAN to hybrids and G₀W₀, it took 0.2 eV off the gap in the median, and up to 0.6."]}, "values": {"volume_Å3_per_atom": 27.4, "density_g_per_cm3": 6.07, "formation_energy_eV_per_atom": -0.106, "band_gap_eV": 0.53, "least_direct_gap_eV": 0.7, "magnetic_order": "none"}, "structure": {"cell": {"a": 4.205, "c": 10.734}, "sites": [["Ge", "3a", 0, 0, 0], ["Te", "3a", 0, 0, 0.4715]], "relaxed_in": "vdW-DF3-opt2", "starting_structure": "a calculated one from the Materials Project", "before_relaxation": {"space_group": "R3m", "cell": {"a": 4.189, "c": 11.037}, "sites": [["Ge", "3a", 0, 0, 0], ["Te", "3a", 0, 0, 0.4634]]}}, "notes_on_the_results": {"notes": ["Relaxed GeTe: space group R3m, 2 atoms in the primitive cell, 27.40 Å³ per atom, 6.07 g/cm³", "Neighbours: Ge has 6 Te (3 at 2.84 and 3 at 3.21 Å). Te has 6 Ge (3 at 2.84 and 3 at 3.21 Å).", "Formation energy: −0.106 eV per atom, from Ge (space group Fd-3m) and trigonal Te (space group P3_121).", "Magnetism: no moments survive from a start with parallel spins.", "Band gap (vdW-DF3-opt2): 0.53 eV, indirect, from a point near k = (0.17, 0, 0.74) to the zone-boundary point k = (0.5, 0, 0.5). The least direct gap is 0.70 eV, at the zone-boundary point k = (0.5, 0, 0.5). Spin–orbit coupling, which is left out, may narrow or close this gap. In our tests on 257 tellurides, pooled over methods from PBE and r²SCAN to hybrids and G₀W₀, it took 0.2 eV off the gap in the median, and up to 0.6. Here k is in the reciprocal axes of the conventional cell."]}, "run_times": {"this_calculation": ["VASP, vdW-DF3-opt2 single point (2 atoms, 108 k-points, spin-polarised, light settings): 10 s on 16 vCPUs (AMD EPYC).", "The learned potential PET-OMat, finite-difference Hessian to precondition DFT's relaxation, 2 runs (2 atoms): 6 to 9 s each on 4 vCPUs.", "VASP, vdW-DF3-opt2 relaxation, 2 runs (2 atoms, 4 steps): 25 s (108 k-points) and 60 s (7×7×7 k-mesh) on 16 vCPUs (AMD EPYC).", "VASP, vdW-DF3-opt2 single point with band energies (2 atoms, 7×7×7 k-mesh, bands at 353 k-points): 73 s on 16 vCPUs (AMD EPYC).", "Together these used 46 vCPU-minutes."]}}